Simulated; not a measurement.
{"formula": "Ca2MgAg5", "space_group": "I4/mmm", "property": "Bader charges", "method": {"name": "r²SCAN, with Bader's analysis of the density", "program": "our DFT code", "known_error": "In our tests on over 100 crystals, our DFT code's and VASP's mean charges of an element differed by 0.01 e in the median, and by about 0.3 e at most, in perchlorates, where our DFT code's match a calculation with all the electrons."}, "notes": ["Sites are numbered by element in the order of the structure's list, and are given only where an element's atoms differ by 0.05 e or more.", "A Bader charge is not an oxidation state: in a salt it's usually smaller, and in an alloy it also counts how the atoms share the space.", "Our own script averages the atoms' charges, and gives any maximum of the density on a bond between two like atoms of a non-metal or metalloid to those atoms.", "Electrons between the atoms, as in an electride, count as an atom's unless the density has a maximum there."], "structure": {"cell": {"a": 5.003, "c": 13.536}, "sites": [["Ca", "4e", 0, 0, 0.2568], ["Mg", "2a", 0, 0, 0], ["Ag", "2b", 0, 0, 0.5], ["Ag", "8g", 0, 0.5, 0.1067]], "relaxed_in": "r²SCAN", "starting_structure": "a calculated one from the Alexandria database"}, "values": {"mean_charges_e": {"Ca": 1.34, "Mg": 1.49, "Ag": -0.83}, "charges_of_unlike_sites_e": {"Ag1": -0.19, "Ag2": -0.99}, "mean_basin_volumes_Å3": {"Ca": 14.5, "Mg": 7.2, "Ag": 26.6}}, "ground_state": {"method": "r²SCAN", "program": "our DFT code", "energy_above_hull_meV_per_atom": 79, "magnetic_order": "none"}, "run_times": {"this_property": ["Our DFT code, r²SCAN single point with Bader charges (8 atoms, 512 k-points): 14 s on 4 vCPUs (AMD EPYC)."]}}